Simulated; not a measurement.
{"formula": "Ca2Pt4InSn3", "space_group": "P-4m2", "property": "Mössbauer parameters", "of": {"nucleus": "119Sn"}, "method": {"name": "r²SCAN", "program": "dft", "known_error": "In our tests its isomer shifts missed 27 measured ones by 0.12 mm/s on average, and its splittings were typically a quarter off, and too large for tin(II)."}, "notes": ["The parameters are for atoms at rest. Velocities are for the γ ray of 23.87 keV. The splitting has the sign of eQVzz, for the excited level's tabulated quadrupole moment Q of −132 mb (Stone, IAEA, INDC(NDS)-0833, 2021). A site's number counts its element's sites in the structure's order.", "The isomer shift is against CaSnO₃ or SnO₂, from the density at the nucleus by a straight line that is fitted to the measured shifts of 27 sites. How well it ranks similar crystals hasn't been tested.", "Spin–orbit coupling is left out, which can move the gradients at and beside Pt, In and Sn. In our tests it moved some heavy elements' by next to nothing, and Bi's in Bi₂Se₃ by over half."], "structure": {"cell": {"a": 4.501, "c": 10.978}, "sites": [["Ca", "2g", 0, 0.5, 0.2434], ["Pt", "1a", 0, 0, 0], ["Pt", "1b", 0.5, 0.5, 0], ["Pt", "2g", 0, 0.5, 0.6361], ["In", "1c", 0.5, 0.5, 0.5], ["Sn", "1d", 0, 0, 0.5], ["Sn", "2g", 0, 0.5, 0.8717]], "relaxed_in": "r²SCAN", "starting_structure": "a calculated one from the Alexandria database"}, "values": {"sites": {"Sn1": {"isomer_shift_mm_per_s": 1.65, "quadrupole_splitting_mm_per_s": 0.47, "Vzz_1e21_V_per_m2": -5.66, "asymmetry": 0, "Vzz_axis": "along c"}, "Sn2": {"isomer_shift_mm_per_s": 1.6, "quadrupole_splitting_mm_per_s": 0.42, "Vzz_1e21_V_per_m2": -5.08, "asymmetry": 0.13, "Vzz_axis": "along c (towards a neighbouring Pt)"}}, "mean_isomer_shift_mm_per_s": 1.62}, "ground_state": {"method": "r²SCAN", "program": "dft", "energy_above_hull_meV_per_atom": 53, "magnetic_order": "none"}, "notes_on_the_results": {"notes": ["By Löwdin's projections, Sn1's valence shell holds 1.35 s and 2.80 p electrons, of which the p orbital along the axis of Vzz holds 1.03 electrons, and the two across it 0.88 each on average; Sn2's valence shell holds 1.43 s and 2.91 p electrons, of which the p orbital along the axis of Vzz holds 0.96 electrons, and the two across it 0.97 each on average. These counts move charge from anions to cations, so they compare only between sites with like neighbours, and to about 0.03 electron. In our tests an imbalance of under 0.2 electron followed the gradient poorly. In a few test crystals an s electron was worth about +3.6 mm/s of shift, and a p electron −0.4."]}, "run_times": {"this_property": ["r²SCAN single point with electric field gradients (10 atoms, 1,690 k-points): 41 s on 16 vCPUs (Intel Xeon).", "r²SCAN single point with electric field gradients (10 atoms, 784 k-points): 93 s on 4 vCPUs (Intel Xeon).", "r²SCAN single point (10 atoms, 384 k-points): 67 s on 4 vCPUs (Intel Xeon).", "Together these used 22 vCPU-minutes."]}}